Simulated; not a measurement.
{"formula": "Ba3CdU2S9", "space_group": "P-3m1", "property": "Bader charges", "method": {"name": "r²SCAN+rVV10, with Bader's analysis of the density", "program": "our DFT code", "known_error": "In our tests on over 100 crystals, our DFT code's and VASP's mean charges of an element differed by 0.01 e in the median, and by about 0.3 e at most, in perchlorates, where our DFT code's match a calculation with all the electrons."}, "notes": ["A Bader charge is not an oxidation state: in a salt it's usually smaller, and in an alloy it also counts how the atoms share the space.", "Our own script averages the atoms' charges, and gives any maximum of the density on a bond between two like atoms of a non-metal or metalloid to those atoms.", "The values leave out spin–orbit coupling.", "The remaining notes are on the crystal's structure and ground state.", "A partly filled 5f shell has several states in r²SCAN, and a calculation can end in one that is up to 0.1 eV per atom above the lowest, with another gap and another ranking of the magnetic orders.", "The ground state's moments on uranium are the spins alone, without the orbital moments that spin–orbit coupling brings. The real moments on uranium, and their order, may be quite different, or they may vanish.", "r²SCAN puts the filled 5f levels of uranium too high and the empty ones too low, so the real gap may be much wider than r²SCAN's.", "With spin–orbit coupling a gap in r²SCAN+rVV10 is usually too narrow, so it needn't be nearer the real one than the gap without.", "r²SCAN+rVV10 can choose the wrong magnetic order, or give one to a crystal that really has none."], "values": {"mean_charges_e": {"Ba": 1.6, "Cd": 1.04, "U": 2.13, "S": -1.12}, "mean_basin_volumes_Å3": {"Ba": 29.4, "Cd": 14.9, "U": 17.5, "S": 29.9}}, "structure": {"cell": {"a": 7.249, "c": 8.949}, "sites": [["Ba", "1a", 0, 0, 0], ["Ba", "2d", "1/3", "2/3", 0.3487], ["Cd", "1b", 0, 0, 0.5], ["U", "2d", "1/3", "2/3", 0.8259], ["S", "3e", 0.5, 0, 0], ["S", "6i", 0.1669, 0.8331, 0.6693]], "relaxed_in": "r²SCAN+rVV10", "starting_structure": "a calculated one from the Alexandria database"}, "ground_state": {"method": "r²SCAN+rVV10", "program": "our DFT code", "energy_above_hull_meV_per_atom": 29, "magnetic_order": "antiferromagnetic"}, "run_times": {"this_property": ["Our DFT code, r²SCAN+rVV10 single point with Bader charges (15 atoms, 5×5×5 k-mesh, spin-polarised): 64 s on 16 vCPUs (Intel Xeon)."]}}